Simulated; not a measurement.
{"formula": "Fe2ZrO5", "space_group": "Cmcm", "property": "lattice thermal conductivity", "of": {"temperature_K": 600}, "method": {"name": "the phonons' Boltzmann equation with three-phonon, four-phonon and isotope scattering but none by spins, and wave-like tunnelling between branches, on forces from r²SCAN+U", "program": "The DFT code, phono3py 4.13 and FourPhonon 1.3, with our own scripts for the force constants", "known_error": "In our test of r²SCAN near 300 K on 7 crystals with such strongly damped phonons, it was typically a factor of 1.4 from the measured value, and mostly too low. None of those was a metal or a magnet, or held hydrogen."}, "notes": ["The crystal is taken as perfectly ordered, and any mixing of its elements on one kind of site, as in a solid solution, would usually lower the conductivity, and greatly if their masses differ widely.", "The conductivity is a mean over directions, for the perfect lattice as it is at 0 K, whether or not that survives to this temperature.", "The force constants were fitted to the forces in 46 randomly displaced supercells, with Born charges found by perturbation theory with PBEsol+U, on the crystal as relaxed in that, with a U of 3.5 eV on Fe.", "The strongest bonds set the cubic forces' share, which says little of a loosely held atom.", "The carriers' medians are weighted by the heat that each mode carries, and that of the free path needn't be the product of the other two. These medians follow whichever modes still carry the heat, so more scattering can raise them.", "Branches are counted from the lowest at each wavevector.", "The phonons' mesh has 550 wavevectors, and a listed mode's share of the heat is that of all its equivalent wavevectors together. The modes nearest Γ also stand for the longer waves that the mesh misses, so their shares, and those of the lowest frequencies, depend on the mesh. The four-phonon rates are sampled at random, so the lifetime and share of a mode that is scattered mostly that way can be far off.", "Tunnelling between branches is in the conductivity, and is left out of the shares of the heat and of the medians.", "An element's sites are numbered in the order in which the structure lists them.", "The heat capacity and the diffusivity too are the vibrations' alone.", "Wavevectors q are in the reciprocal axes of the conventional cell. After ≡ comes the shortest equivalent one.", "The remaining notes are on the crystal's structure and ground state.", "In our tests on oxides, the gap in r²SCAN with a U missed measured ones by 0.5 eV on average, and was about as often too wide as too narrow.", "r²SCAN+U can choose the wrong magnetic order, or give one to a crystal that really has none."], "caution": "Some of these results are doubtful; see the notes after them.", "structure": {"cell": {"a": 3.797, "b": 10.041, "c": 10.428}, "sites": [["Fe", "8f", 0, 0.1363, 0.0547], ["Zr", "4c", 0, 0.8099, 0.25], ["O", "4c", 0, 0.2308, 0.25], ["O", "8f", 0, 0.045, 0.6159], ["O", "8f", 0, 0.3076, 0.5697]], "relaxed_in": "r²SCAN+U (U = 2.5 eV on Fe)", "starting_structure": "a calculated one from the Open Quantum Materials Database"}, "values": {"conductivity_W_per_m_K": 3.5, "conductivity_by_axis_W_per_m_K": {"a": 3.2, "b": 3.1, "c": 4.0}, "isotopically_pure_conductivity_W_per_m_K": 3.5, "conductivity_in_100_nm_grains_W_per_m_K": 2.6, "conductivity_by_axis_within_one_100_nm_grain_W_per_m_K": {"a": 2.6, "b": 2.3, "c": 2.9}, "frequency_below_which_heat_is_carried_in_100_nm_grains_cm-1": {"50%": 83, "90%": 347}, "percent_of_heat_by_the_lowest_three_branches_in_100_nm_grains": 59, "lattice_thermal_diffusivity_mm2_per_s": 1.1, "isochoric_heat_capacity_MJ_per_m3_K": 3.1, "heat_carriers": {"median_free_path_nm": 27, "median_speed_km_per_s": 3.3, "median_lifetime_ps": 6.4, "percent_of_heat_capacity_that_carries_half_the_heat": 0.33}, "frequency_below_which_heat_is_carried_cm-1": {"50%": 59, "90%": 272}, "percent_of_heat_by_frequency_cm-1": {"0 to 50": 41, "50 to 100": 30, "100 to 150": 10, "150 to 200": 4, "200 to 250": 4, "250 to 300": 3, "300 to 350": 2, "350 to 400": 1, "400 to 450": 1, "over 450": 4}, "percent_of_heat_by_branch": {"1": 42, "2": 13, "3": 16, "4": 5, "5": 3, "6": 1, "7 to 48": 19}, "modes_that_carry_the_most_heat": [{"branch": 1, "at": "q = (0, 1/5, 1/5)", "equivalent_wavevectors": 4, "frequency_cm-1": 32, "speed_km_per_s": 3.7, "lifetime_ps": 56, "percent_of_heat": 6.5}, {"branch": 1, "at": "q = (0, 0, 1/5)", "equivalent_wavevectors": 2, "frequency_cm-1": 27, "speed_km_per_s": 4.1, "lifetime_ps": 80, "percent_of_heat": 6.3}, {"branch": 1, "at": "q = (0, 1/5, 0)", "equivalent_wavevectors": 2, "frequency_cm-1": 17, "speed_km_per_s": 2.6, "lifetime_ps": 150, "percent_of_heat": 4.9}, {"branch": 1, "at": "q = (1/11, 0, 0)", "equivalent_wavevectors": 2, "frequency_cm-1": 22, "speed_km_per_s": 2.8, "lifetime_ps": 86, "percent_of_heat": 4.2}, {"branch": 3, "at": "q = (0, 1/5, 0)", "equivalent_wavevectors": 2, "frequency_cm-1": 49, "speed_km_per_s": 7.3, "lifetime_ps": 13, "percent_of_heat": 3.3}, {"branch": 3, "at": "q = (1/11, 1/5, 0)", "equivalent_wavevectors": 4, "frequency_cm-1": 72, "speed_km_per_s": 6.7, "lifetime_ps": 6.2, "percent_of_heat": 2.6}, {"branch": 3, "at": "q = (1/11, 0, 0)", "equivalent_wavevectors": 2, "frequency_cm-1": 59, "speed_km_per_s": 7.1, "lifetime_ps": 6.9, "percent_of_heat": 2.1}, {"branch": 1, "at": "q = (0, 1/5, 2/5)", "equivalent_wavevectors": 4, "frequency_cm-1": 55, "speed_km_per_s": 3.8, "lifetime_ps": 21, "percent_of_heat": 2.1}], "heat_capacity_weighted_anharmonic_linewidth_percent_of_frequency": 7.5, "cubic_forces_at_classical_thermal_displacements_percent_of_harmonic": 21, "four_phonon_percent_of_heat_carrying_phonons_scattering": 18, "tunnelling_percent_of_conductivity": 23}, "ground_state": {"method": "r²SCAN+U", "program": "dft", "energy_above_hull_meV_per_atom": 72, "magnetic_order": "antiferromagnetic"}, "notes_on_the_results": {"notes": ["The forces are those of the antiferromagnetic state that was calculated, at 0 K. Its spins then have less symmetry than the crystal, so the fit averages the force constants over their domains, and misses the harmonic forces by 0.2%. Heat that the spins carry is left out, and so is their scattering of phonons. That scattering would lower the lattice's part, above all where the spins are disordered. In our test at 300 K, MnF₂, MnO and MnTe, and NiO and Fe₂O₃ with a U, came out at 0.7 to 1.4 times their measured conductivities, but Cr₂O₃ at 3.4 times.", "The conductivity would be 18% higher without four-phonon scattering, and unchanged in the relaxation-time approximation.", "Our own correction for the longest sound waves, which phono3py's mesh samples poorly, gives 13% of the conductivity.", "The grains' walls are taken to scatter every phonon. The conductivity in grains includes 0.80 W/(m K) of tunnelling, which was calculated again with the walls' scattering added to the modes' widths. The values by axis within one grain include tunnelling.", "Tunnelling isn't calculated again for the mean values without four-phonon scattering and with one isotope of each element, but is held at 0.80 W/(m K).", "By the fitted force constants, the lowest optical mode at Γ is 114 cm⁻¹, moving the atoms mostly along a, with 73% of its kinetic energy on Zr, 13% on Fe and 13% on O; and the lowest mode of the waves that double the cell, at the zone-boundary point q = (1, 0, 0) ≡ (0, 1, 0), is 64 cm⁻¹, moving the atoms mostly along a, with 42% of its kinetic energy on Zr, 39% on Fe and 20% on O (10% on O3). A mode can be low because its atoms are heavy, so these shares needn't show which atom is held most loosely.", "At 600 K its phonons are strongly damped. Heat then also shifts their frequencies, which is left out, and can change the value by a third or more.", "A separate calculation of its harmonic spectrum, by frozen waves, found no imaginary mode at its own wavevectors.", "The remaining notes are on the crystal's structure and ground state.", "In its magnetic order, a distortion strains the crystal by up to 0.2%, which is averaged out in the structure that is given."]}, "run_times": {"this_property": ["Drawing of randomly displaced supercells: 2 s on 4 vCPUs (AMD EPYC).", "r²SCAN+U single point, 50 runs (spin-polarised): from 16 s (128 atoms, 3 k-points) to 2.8 min (160 atoms, 6 k-points) on 16 vCPUs, summing to 50 min.", "PBEsol+U single point, 2 runs (32 atoms, spin-polarised): 11 s (36 k-points) and 25 s (108 k-points) on 16 vCPUs (Intel Xeon).", "PBEsol+U relaxation (32 atoms, 36 k-points, spin-polarised, 5 steps): 31 s on 16 vCPUs (Intel Xeon).", "PBEsol+U single point with band energies, 2 runs (32 atoms, 108 k-points, spin-polarised): 49 s (bands at 20 k-points) and 70 s (bands at 77 k-points) on 16 vCPUs (Intel Xeon).", "PBEsol+U DFPT permittivity and Born charges with their ground state (32 atoms, 40 k-points, further k-points of its own for the field's response, spin-polarised): 2.9 min on 16 vCPUs (Intel Xeon).", "phono3py and FourPhonon, phonon Boltzmann transport with three-phonon scattering and randomly sampled four-phonon processes, after a fit of force constants to given forces (16 atoms, 550 three-phonon q-points): 3.9 min on 16 vCPUs (AMD EPYC).", "Together these used 16 vCPU-hours."]}}